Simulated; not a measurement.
{"material": "amorphous Ge₂Nb₂O₉ on monolayer WSe₂", "family": "amorphous insulators on monolayer channels", "design": {"channel": "WSe2", "host": "Ge", "guest": "Nb", "share": 0.5, "nitrogen": 0}, "what": "one periodic stack of amorphous Ge₂Nb₂O₉ and monolayer WSe₂, with two interfaces", "formula": "Nb20W12Ge20H8O94Se24", "method": "A stack is periodic, with one perfect trigonal prismatic sheet of 12 formula units between the two faces of a film of the insulator. The film was melted and quenched alone by the learned potential PET-MAD, with every mass set to 25 u, and four hydrogens on each face, which extra anions balance (two H₂O in an oxide). Restraints kept it within 21 Å, the anions apart, and each hydrogen on an anion near its face. That potential, with D3's dispersion, laid the sheet on the film and set the stack's height. Then r²SCAN+rVV10 relaxed its atoms for up to about eight steps at Γ, and r²SCAN at one other k-point lined up the sheet and the film's middle by the potentials at their atoms. The insulator's edges are medians over 6 cells of the glass alone, which PET-MAD quenched and r²SCAN relaxed. They are from PBE0 with 1/ε∞ of exact exchange, in one snapshot of PET-MAD's zero-point and 300 K vibrations. The sheet is cut from the 2H crystal, as r²SCAN+rVV10 relaxes that. Its edges are the free sheet's in HSE06, each moved as spin–orbit coupling moves r²SCAN's. The code is our DFT code, but for the crystal, the spin–orbit shifts and the glass's ε∞, which are VASP's.", "check_against_measurements": {"summary": "This method failed its check, against 20 barriers for holes by photoemission on MoS₂ and WS₂ of one or more layers. A change of insulator was 1.31 eV off (root mean square), where 0.5 was allowed and predicting no change gives 1.28. The values were 1.0 eV off, and the worst, one each of TiO₂ and ZnO, 2.5 eV. Three changes of channel on silica were 0.95 eV off, against 0.57. Six conduction edges by internal photoemission were from 0.4 eV too low to 1.4 eV too high. These figures are from before hydrogen was tethered to the anions in the melt. The channel's gap, which the barrier for electrons subtracts, is unchecked, as are the density, the permittivity and the bonds.", "properties": {}}, "caveats": ["The barriers rest on the dipoles of the film's faces, which the potential and the assumed amount of hydrogen set, and the standard errors leave that out. The potential feels no long-range field, and nothing keeps a film unpolarised. So a stack's barriers are for the film's middle, between faces whose own can differ by 2 eV. An insulator that is grown on a sheet may meet it quite differently, and its screening of the sheet's gap isn't included.", "A stack has a gap if r²SCAN gives it over 0.3 eV at its one k-point. The others are averaged in, and the mean is unsound if they are the majority.", "By our own rule, a cell is partly crystallised if its cations' strongest Bragg peak is over half a perfect crystal's. Glassy ones have 0.15 to 0.4 of it, and some lie between.", "The hybrid's gaps of these glasses can miss those of real films by about 2 eV either way. Silica's is 9.9 eV against a measured 8.9 (Afanas'ev and Stesmans, 2000).", "The quick quench leaves defects in some films, such as molecules of water, or silicon with under four anions."], "this_stack": {"electron_barrier_ev": -0.634, "hole_barrier_ev": 5.101, "r2scan_gap_at_one_k_point_ev": 0.576}, "mean_of_all_stacks": {"electron_barrier_ev": -0.117, "hole_barrier_ev": 4.583, "percent_with_a_gap": 100.0}, "partly_crystallised": false, "strongest_bragg_peak_of_the_cations": 0.176, "closest_pair_across_without_hydrogen": {"atoms": "Se–O", "angstrom": 2.94}, "hydrogens_on_no_anion": 0, "oxygens_with_two_or_more_hydrogens": 2, "quench_ps": 15.6, "structure_from_learned_potential": {"lattice_angstrom": [[11.424, 0.0, 0.0], [-5.712, 9.894, 0.0], [0.0, 0.0, 27.804]], "sites_fractional": [["W", 0.2015, 0.6831, 0.0577], ["Se", 0.8687, 0.3498, 0.9978], ["Se", 0.8676, 0.3477, 0.1177], ["W", 0.3684, 0.0162, 0.0576], ["Se", 0.0356, 0.6836, 0.9979], ["Se", 0.0361, 0.6837, 0.1182], ["W", 0.2016, 0.1831, 0.058], ["Se", 0.8686, 0.8495, 0.9984], ["Se", 0.8689, 0.8512, 0.1181], ["W", 0.3677, 0.5156, 0.058], ["Se", 0.0351, 0.1828, 0.998], ["Se", 0.0342, 0.1827, 0.1177], ["W", 0.5342, 0.8497, 0.0573], ["Se", 0.2018, 0.516, 0.998], ["Se", 0.2011, 0.5161, 0.1176], ["W", 0.5353, 0.3493, 0.058], ["Se", 0.2014, 0.0164, 0.9981], ["Se", 0.2024, 0.0169, 0.1177], ["W", 0.703, 0.6841, 0.0587], ["Se", 0.3687, 0.3495, 0.9984], ["Se", 0.3684, 0.3494, 0.1177], ["W", 0.8679, 0.0165, 0.0578], ["Se", 0.5357, 0.6818, 0.9983], ["Se", 0.5345, 0.6835, 0.1175], ["W", 0.7008, 0.1821, 0.0573], ["Se", 0.3676, 0.8493, 0.9975], ["Se", 0.3684, 0.8498, 0.1175], ["W", 0.8712, 0.5168, 0.0583], ["Se", 0.5347, 0.1837, 0.9976], ["Se", 0.5353, 0.1823, 0.1173], ["W", 0.0356, 0.8499, 0.0582], ["Se", 0.7048, 0.5185, 1.0], ["Se", 0.7041, 0.5161, 0.1174], ["W", 0.0347, 0.3494, 0.0578], ["Se", 0.7016, 0.0158, 0.9974], ["Se", 0.7, 0.0158, 0.1168], ["O", 0.6777, 0.4293, 0.4148], ["O", 0.0166, 0.0572, 0.689], ["O", 0.7617, 0.1284, 0.5218], ["O", 0.0313, 0.8955, 0.8432], ["O", 0.0197, 0.7622, 0.6844], ["O", 0.4435, 0.4667, 0.403], ["O", 0.42, 0.4477, 0.5684], ["Nb", 0.6188, 0.3554, 0.6874], ["Ge", 0.3581, 0.0562, 0.3627], ["O", 0.4895, 0.4292, 0.2992], ["Nb", 0.0838, 0.0497, 0.4156], ["O", 0.2658, 0.6563, 0.7084], ["Nb", 0.6647, 0.4649, 0.8632], ["O", 0.6899, 0.7305, 0.6206], ["Ge", 0.7785, 0.3534, 0.3026], ["O", 0.1389, 0.0156, 0.6144], ["O", 0.5477, 0.8163, 0.6929], ["O", 0.0057, 0.5216, 0.7149], ["O", 0.5275, 0.3294, 0.6311], ["O", 0.3995, 0.6205, 0.8486], ["Nb", 0.186, 0.4237, 0.4027], ["O", 0.282, 0.2405, 0.7828], ["Ge", 0.5252, 0.3753, 0.5649], ["O", 0.1511, 0.3303, 0.728], ["O", 0.1628, 0.5455, 0.8055], ["O", 0.4076, 0.2306, 0.3722], ["Nb", 0.1228, 0.2494, 0.5026], ["O", 0.7441, 0.9933, 0.315], ["Nb", 0.9035, 0.6007, 0.7218], ["O", 0.4629, 0.9977, 0.3837], ["O", 0.2214, 0.5085, 0.5982], ["O", 0.7456, 0.4213, 0.7524], ["Nb", 0.2485, 0.0793, 0.5472], ["Ge", 0.2756, 0.6778, 0.584], ["O", 0.5344, 0.2968, 0.8225], ["O", 0.6349, 0.0905, 0.8031], ["O", 0.24, 0.3996, 0.4679], ["O", 0.2124, 0.9072, 0.5548], ["O", 0.5271, 0.3988, 0.499], ["O", 0.4974, 0.2389, 0.2319], ["O", 0.2994, 0.9166, 0.6728], ["O", 0.2251, 0.1927, 0.2918], ["O", 0.5063, 0.4072, 0.7247], ["O", 0.8967, 0.0352, 0.587], ["O", 0.6148, 0.2248, 0.3193], ["O", 0.8234, 0.0458, 0.2165], ["Nb", 0.1007, 0.8255, 0.623], ["Ge", 0.4961, 0.8117, 0.5018], ["O", 0.5233, 0.1827, 0.733], ["O", 0.5001, 0.9572, 0.4811], ["Ge", 0.3577, 0.0403, 0.7222], ["O", 0.2304, 0.4242, 0.336], ["Nb", 0.1508, 0.4982, 0.7451], ["O", 0.166, 0.1979, 0.5639], ["O", 0.0069, 0.8922, 0.46], ["O", 0.4482, 0.9294, 0.7362], ["O", 0.228, 0.2972, 0.6478], ["O", 0.7283, 0.2711, 0.6801], ["O", 0.62, 0.8532, 0.5469], ["Nb", 0.5075, 0.3382, 0.4368], ["O", 0.9469, 0.2212, 0.6611], ["O", 0.5733, 0.5166, 0.2078], ["Nb", 0.8535, 0.7267, 0.4576], ["Ge", 0.5783, 0.4095, 0.2518], ["Ge", 0.6066, 0.9617, 0.7617], ["O", 0.8448, 0.3417, 0.5916], ["Nb", 0.0497, 0.1278, 0.6297], ["O", 0.6828, 0.9847, 0.4158], ["Nb", 0.3211, 0.3198, 0.332], ["O", 0.9139, 0.6105, 0.4375], ["O", 0.6517, 0.6787, 0.7276], ["Ge", 0.7373, 0.0112, 0.5674], ["Ge", 0.867, 0.3024, 0.5331], ["O", 0.7319, 0.2263, 0.42], ["O", 0.1941, 0.9887, 0.3856], ["O", 0.332, 0.7081, 0.5248], ["Nb", 0.8484, 0.4147, 0.421], ["O", 0.0295, 0.3241, 0.5328], ["O", 0.6841, 0.0607, 0.6188], ["O", 0.4299, 0.1922, 0.5578], ["Nb", 0.9512, 0.1647, 0.7378], ["O", 0.7598, 0.7558, 0.4105], ["O", 0.0166, 0.0938, 0.7872], ["O", 0.8531, 0.404, 0.4915], ["O", 0.6977, 0.4963, 0.5733], ["Ge", 0.7528, 0.0876, 0.2633], ["O", 0.7481, 0.4572, 0.2633], ["Nb", 0.5331, 0.6392, 0.782], ["Ge", 0.4743, 0.6345, 0.4089], ["O", 0.1062, 0.7003, 0.8636], ["Ge", 0.9744, 0.7222, 0.8442], ["Ge", 0.7619, 0.6685, 0.5786], ["O", 0.7648, 0.0349, 0.7333], ["O", 0.3646, 0.5212, 0.759], ["Nb", 0.7333, 0.9031, 0.373], ["O", 0.3017, 0.151, 0.6969], ["O", 0.0212, 0.4063, 0.4145], ["O", 0.033, 0.0121, 0.2321], ["O", 0.4347, 0.5431, 0.6635], ["O", 0.1364, 0.6879, 0.605], ["O", 0.2448, 0.9875, 0.7728], ["Ge", 0.5758, 0.0725, 0.4329], ["O", 0.8306, 0.6318, 0.8795], ["Ge", 0.5075, 0.1244, 0.2721], ["O", 0.579, 0.8216, 0.7956], ["Nb", 0.1553, 0.0579, 0.8111], ["O", 0.762, 0.538, 0.6745], ["O", 0.7706, 0.3731, 0.8473], ["O", 0.5344, 0.712, 0.4645], ["O", 0.6022, 0.5661, 0.8244], ["Ge", 0.8041, 0.2244, 0.6381], ["Ge", 0.588, 0.6955, 0.6716], ["O", 0.8471, 0.2641, 0.2736], ["O", 0.5646, 0.7405, 0.3609], ["O", 0.2444, 0.1362, 0.8697], ["O", 0.4064, 0.791, 0.6205], ["Ge", 0.327, 0.4497, 0.6166], ["O", 0.2206, 0.1295, 0.4837], ["O", 0.5861, 0.0427, 0.2451], ["Nb", 0.3177, 0.3102, 0.7222], ["O", 0.87, 0.443, 0.3516], ["O", 0.9277, 0.6771, 0.7831], ["O", 0.7701, 0.7158, 0.518], ["O", 0.5684, 0.4063, 0.9145], ["O", 0.308, 0.6096, 0.4069], ["Ge", 0.3855, 0.8126, 0.6829], ["O", 0.996, 0.1265, 0.4622], ["O", 0.4979, 0.1749, 0.4513], ["O", 0.9352, 0.9866, 0.3764], ["O", 0.9342, 0.7521, 0.5935], ["O", 0.1827, 0.2376, 0.3931], ["Nb", 0.6635, 0.2689, 0.7953], ["O", 0.9432, 0.3049, 0.7634], ["O", 0.3528, 0.0229, 0.3003], ["H", 0.082, 0.0099, 0.2043], ["H", 0.103, 0.0731, 0.2548], ["H", 0.5246, 0.5576, 0.2212], ["H", 0.9036, 0.0371, 0.2246], ["H", 0.4297, 0.7089, 0.8622], ["H", 0.3061, 0.5882, 0.8375], ["H", 0.3311, 0.2185, 0.8677], ["H", 0.1181, 0.6366, 0.8434]]}, "structure_after_r2scan": {"lattice_angstrom": [[11.424, 0.0, 0.0], [-5.712, 9.894, 0.0], [0.0, 0.0, 27.804]], "sites_fractional": [["W", 0.2252, 0.682, 0.0561], ["Se", 0.8923, 0.3485, 0.9959], ["Se", 0.8913, 0.3469, 0.1163], ["W", 0.392, 0.0147, 0.0561], ["Se", 0.0586, 0.682, 0.9961], ["Se", 0.059, 0.6816, 0.1166], ["W", 0.2242, 0.1812, 0.0565], ["Se", 0.8918, 0.8478, 0.9963], ["Se", 0.8918, 0.8487, 0.1168], ["W", 0.3914, 0.5144, 0.0563], ["Se", 0.0583, 0.1811, 0.996], ["Se", 0.0577, 0.1811, 0.1166], ["W", 0.5577, 0.8481, 0.0555], ["Se", 0.2247, 0.5146, 0.9962], ["Se", 0.2246, 0.5147, 0.1162], ["W", 0.5587, 0.3482, 0.0563], ["Se", 0.2243, 0.0145, 0.9964], ["Se", 0.2255, 0.015, 0.1164], ["W", 0.7259, 0.6819, 0.0567], ["Se", 0.3907, 0.3474, 0.9966], ["Se", 0.3913, 0.3476, 0.1162], ["W", 0.8917, 0.0148, 0.0562], ["Se", 0.5588, 0.6804, 0.996], ["Se", 0.5583, 0.6828, 0.1158], ["W", 0.7248, 0.1814, 0.0557], ["Se", 0.391, 0.8481, 0.9956], ["Se", 0.3923, 0.8484, 0.1161], ["W", 0.8936, 0.515, 0.0564], ["Se", 0.558, 0.1819, 0.9959], ["Se", 0.5589, 0.1812, 0.1161], ["W", 0.058, 0.8477, 0.0565], ["Se", 0.7275, 0.5163, 0.9972], ["Se", 0.7272, 0.5144, 0.1162], ["W", 0.058, 0.3474, 0.0562], ["Se", 0.7254, 0.0149, 0.9957], ["Se", 0.7234, 0.0142, 0.1154], ["O", 0.6794, 0.439, 0.4202], ["O", 0.0071, 0.0544, 0.6896], ["O", 0.7605, 0.1358, 0.5219], ["O", 0.0118, 0.8866, 0.8415], ["O", 0.0121, 0.7501, 0.6845], ["O", 0.4455, 0.4746, 0.4035], ["O", 0.3982, 0.4385, 0.5678], ["Nb", 0.602, 0.3588, 0.6913], ["Ge", 0.3622, 0.0662, 0.363], ["O", 0.4885, 0.4344, 0.2973], ["Nb", 0.0873, 0.0579, 0.4176], ["O", 0.2571, 0.6651, 0.7011], ["Nb", 0.6593, 0.4426, 0.8594], ["O", 0.6868, 0.7435, 0.6189], ["Ge", 0.7788, 0.3622, 0.3034], ["O", 0.1308, 0.0164, 0.6167], ["O", 0.5382, 0.8223, 0.6906], ["O", 0.9926, 0.498, 0.7141], ["O", 0.5121, 0.3403, 0.6348], ["O", 0.3822, 0.5695, 0.8442], ["Nb", 0.1875, 0.429, 0.4034], ["O", 0.2637, 0.2414, 0.7844], ["Ge", 0.5132, 0.377, 0.5677], ["O", 0.1183, 0.3244, 0.7335], ["O", 0.1582, 0.5558, 0.8013], ["O", 0.4116, 0.2404, 0.3728], ["Nb", 0.125, 0.257, 0.5045], ["O", 0.7459, 0.0048, 0.317], ["Nb", 0.8936, 0.5841, 0.7225], ["O", 0.4662, 0.0069, 0.3839], ["O", 0.2166, 0.5203, 0.5977], ["O", 0.7381, 0.4192, 0.7531], ["Nb", 0.2433, 0.0822, 0.5501], ["Ge", 0.2698, 0.6882, 0.5819], ["O", 0.5403, 0.283, 0.8181], ["O", 0.614, 0.0636, 0.8006], ["O", 0.2421, 0.4061, 0.4691], ["O", 0.2061, 0.9108, 0.5558], ["O", 0.5187, 0.3985, 0.5015], ["O", 0.5038, 0.2485, 0.2316], ["O", 0.2893, 0.926, 0.6715], ["O", 0.2264, 0.1952, 0.2933], ["O", 0.4908, 0.4124, 0.7311], ["O", 0.8876, 0.0384, 0.5886], ["O", 0.6153, 0.2341, 0.3202], ["O", 0.8322, 0.0565, 0.219], ["Nb", 0.0909, 0.8263, 0.6254], ["Ge", 0.4928, 0.8179, 0.5011], ["O", 0.5142, 0.1808, 0.7315], ["O", 0.4988, 0.9644, 0.4811], ["Ge", 0.3464, 0.0461, 0.7227], ["O", 0.2303, 0.4275, 0.3372], ["Nb", 0.1593, 0.5137, 0.7413], ["O", 0.1568, 0.1957, 0.5665], ["O", 0.0041, 0.8989, 0.4614], ["O", 0.4328, 0.9245, 0.7351], ["O", 0.2103, 0.3078, 0.6508], ["O", 0.7137, 0.278, 0.6783], ["O", 0.616, 0.8585, 0.5463], ["Nb", 0.5062, 0.3447, 0.4387], ["O", 0.9273, 0.2151, 0.6641], ["O", 0.5874, 0.5299, 0.2059], ["Nb", 0.8533, 0.7313, 0.4577], ["Ge", 0.5831, 0.42, 0.25], ["Ge", 0.5862, 0.9346, 0.759], ["O", 0.8438, 0.3473, 0.5923], ["Nb", 0.0387, 0.1303, 0.6319], ["O", 0.684, 0.9928, 0.4173], ["Nb", 0.3245, 0.3264, 0.3315], ["O", 0.9199, 0.6199, 0.4373], ["O", 0.6447, 0.6814, 0.7245], ["Ge", 0.7303, 0.0167, 0.5675], ["Ge", 0.8681, 0.309, 0.5339], ["O", 0.7337, 0.2358, 0.4216], ["O", 0.1991, 0.9992, 0.3877], ["O", 0.3272, 0.7142, 0.5229], ["Nb", 0.8527, 0.4246, 0.4219], ["O", 0.0293, 0.3273, 0.536], ["O", 0.6727, 0.0654, 0.618], ["O", 0.4255, 0.1943, 0.5616], ["Nb", 0.9251, 0.1541, 0.7403], ["O", 0.7617, 0.7629, 0.411], ["O", 0.9996, 0.0896, 0.7886], ["O", 0.8609, 0.4155, 0.4928], ["O", 0.6858, 0.5, 0.5757], ["Ge", 0.7565, 0.0977, 0.2637], ["O", 0.751, 0.4689, 0.2654], ["Nb", 0.5219, 0.6138, 0.7778], ["Ge", 0.4763, 0.6421, 0.4088], ["O", 0.1168, 0.7191, 0.8617], ["Ge", 0.9708, 0.7165, 0.8432], ["Ge", 0.7549, 0.6733, 0.5786], ["O", 0.7502, 0.0029, 0.7338], ["O", 0.345, 0.5153, 0.7512], ["Nb", 0.7358, 0.9134, 0.3734], ["O", 0.2932, 0.1611, 0.6981], ["O", 0.0226, 0.4115, 0.4155], ["O", 0.0104, 0.9907, 0.2458], ["O", 0.4331, 0.5523, 0.6602], ["O", 0.1284, 0.6929, 0.6034], ["O", 0.2305, 0.9918, 0.7722], ["Ge", 0.5783, 0.0808, 0.4333], ["O", 0.8267, 0.6113, 0.8753], ["Ge", 0.5106, 0.134, 0.2721], ["O", 0.5502, 0.789, 0.7921], ["Nb", 0.1362, 0.0522, 0.8128], ["O", 0.7497, 0.5399, 0.6774], ["O", 0.7715, 0.3516, 0.8465], ["O", 0.5333, 0.7181, 0.4648], ["O", 0.601, 0.5546, 0.8205], ["Ge", 0.7918, 0.2282, 0.6386], ["Ge", 0.5837, 0.7046, 0.6694], ["O", 0.8496, 0.273, 0.2764], ["O", 0.5669, 0.7506, 0.3617], ["O", 0.2244, 0.1362, 0.8701], ["O", 0.4018, 0.8069, 0.617], ["Ge", 0.3155, 0.4549, 0.6167], ["O", 0.2193, 0.1365, 0.4862], ["O", 0.5889, 0.0502, 0.2471], ["Nb", 0.2969, 0.3127, 0.7254], ["O", 0.869, 0.4509, 0.3533], ["O", 0.9361, 0.6731, 0.7811], ["O", 0.7665, 0.7175, 0.5176], ["O", 0.5661, 0.3873, 0.9106], ["O", 0.3089, 0.615, 0.407], ["Ge", 0.3786, 0.8249, 0.6793], ["O", 0.9988, 0.1384, 0.4633], ["O", 0.4982, 0.1814, 0.4519], ["O", 0.9378, 0.9949, 0.3789], ["O", 0.9254, 0.7558, 0.5945], ["O", 0.1872, 0.2446, 0.3949], ["Nb", 0.6756, 0.2519, 0.7936], ["O", 0.8644, 0.2554, 0.7679], ["O", 0.3553, 0.0333, 0.3008], ["H", 0.0367, 0.956, 0.2189], ["H", 0.094, 0.0623, 0.26], ["H", 0.5204, 0.5555, 0.2129], ["H", 0.9029, 0.0351, 0.2305], ["H", 0.4185, 0.638, 0.869], ["H", 0.2951, 0.56, 0.8347], ["H", 0.308, 0.2219, 0.8708], ["H", 0.1299, 0.6542, 0.8429]]}, "definitions": "The barrier for holes is the channel's valence edge less the insulator's, and that for electrons is the insulator's conduction edge less the channel's. By our own rule, the glass's valence edge passes over one filled level for every 20 anions, which in oxides usually puts it 0.2 to 0.7 eV under the highest, and with nitrogen can put it further. Its conduction edge passes over up to as many empty levels that are spread over fewer than ten atoms.", "run_times": ["r²SCAN and HSE06 on the channel in our DFT code, 2 runs (3 to 12 atoms): 24 to 45 s each on 16 vCPUs (AMD EPYC, Intel Xeon).", "melt, quench and vibrations of the glass with PET-MAD, 6 runs (104 atoms): 2,745 to 3,048 s each on 4 vCPUs (AMD EPYC).", "r²SCAN relaxation of the glass in our DFT code, 6 runs (104 atoms): 294 to 513 s each on 16 vCPUs (AMD EPYC, Intel Xeon).", "levels of the glass in our DFT code, once with HSE06 and twice with dielectric-dependent PBE0, 6 runs (104 atoms): 344 to 801 s each on 16 vCPUs (AMD EPYC).", "melt and quench of the film with PET-MAD, 16 runs (142 atoms): 1,594 to 2,829 s each on 4 vCPUs (AMD EPYC).", "relaxation of the sheet on the film with PET-MAD and D3, 16 runs (178 atoms): 374 to 733 s each on 4 vCPUs (AMD EPYC).", "r²SCAN+rVV10 relaxation of the stack in our DFT code, 16 runs (178 atoms): 95 to 278 s each on 16 vCPUs (AMD EPYC, Intel Xeon)."]}